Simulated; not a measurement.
{"formula": "Ag2InBS4", "space_group": "I-4", "property": "Seebeck coefficient against doping and temperature", "of": {"carriers": "electrons"}, "method": {"name": "Boltzmann equation at a constant relaxation time, on r²SCAN's bands with spin–orbit coupling", "program": "The DFT code and BoltzTraP2 26.3.1", "known_error": "In our only tests with gaps over 1 eV in r²SCAN, on three oxides and TiCoSb, whose gaps reach 2.2 eV, it fell short of all 14 measured coefficients, typically by a third."}, "notes": ["BoltzTraP2 interpolated the bands from 199 k-points that symmetry leaves distinct, and misses further points near the edges by about 2 meV.", "Each mass is that of one parabolic band with as many electrons and the same conductivity or Seebeck coefficient.", "The values without an axis are for grains of all orientations side by side.", "While one sign of carrier conducts, the coefficient depends on how the relaxation time changes with energy, and not on its length. The second set of values has scattering in proportion to the density of states, which in doped crystals missed measurements by more, nearly always falling short, and sometimes had the wrong sign.", "The highest power factor is sought among the dopings of 10¹⁷ to 10²¹ per cm³ that give the coefficient the carriers' own sign, and leave the Fermi level within 0.5 eV of the gap.", "Doping only moves the Fermi level in the static crystal's bands, which is crude at 10²¹ per cm³. Phonon drag and polarons are left out, and whether the crystal can be so doped or so heated isn't calculated.", "The remaining notes are on the crystal's structure and ground state.", "r²SCAN puts Cu's and Ag's filled d levels too high, so such a compound's gap is typically 0.6 to 1.1 eV too narrow, and can close."], "caution": "Some of these results are doubtful; see the notes after them.", "values": {"net_doping_per_cm3": [1e+18, 1e+19, 1e+20, 1e+21], "seebeck_coefficient_microvolt_per_K": {"300 K": [-291, -120, -32, null], "600 K": [-383, -196, -64, null], "900 K": [-439, -247, -95, null]}, "seebeck_coefficient_with_scattering_by_density_of_states_microvolt_per_K": {"300 K": [-239, -80, -10, null], "600 K": [-326, -143, -23, null], "900 K": [-378, -188, -39, null]}, "seebeck_coefficient_by_axis_microvolt_per_K": {"a": {"300 K": [-291, -120, -32, null], "600 K": [-383, -196, -64, null], "900 K": [-439, -247, -94, null]}, "c": {"300 K": [-291, -120, -32, null], "600 K": [-383, -196, -65, null], "900 K": [-440, -248, -96, null]}}, "conductivity_over_relaxation_time_1e18_per_ohm_m_s": {"300 K": [0.13, 1.2, 9.4, null], "600 K": [0.12, 1.2, 9.2, null], "900 K": [0.11, 1.1, 8.7, null]}, "conductivity_over_relaxation_time_by_axis_1e18_per_ohm_m_s": {"a": {"300 K": [0.13, 1.2, 9.3, null], "600 K": [0.12, 1.1, 9.0, null], "900 K": [0.11, 1.1, 8.6, null]}, "c": {"300 K": [0.13, 1.3, 9.6, null], "600 K": [0.12, 1.2, 9.4, null], "900 K": [0.11, 1.1, 8.9, null]}}, "undoped_seebeck_coefficient_microvolt_per_K": {"900 K": -560}, "undoped_seebeck_coefficient_with_scattering_by_density_of_states_microvolt_per_K": {"900 K": -783}, "undoped_seebeck_coefficient_by_axis_microvolt_per_K": {"a": {"900 K": -478}, "c": {"900 K": -745}}, "undoped_conductivity_over_relaxation_time_1e18_per_ohm_m_s": {"900 K": 0.0011}, "undoped_conductivity_over_relaxation_time_by_axis_1e18_per_ohm_m_s": {"a": {"900 K": 0.0011}, "c": {"900 K": 0.00099}}, "undoped_carriers_of_each_sign_per_cm3": {"900 K": 8300000000000000.0}, "fermi_level_above_the_conduction_band_bottom_eV": {"300 K": [-0.02, 0.07, 0.32, null], "600 K": [-0.1, 0.04, 0.31, null], "900 K": [-0.2, -0.01, 0.29, null]}, "conductivity_mass_in_electron_masses": {"300 K": [0.22, 0.23, 0.3, null], "600 K": [0.23, 0.24, 0.31, null], "900 K": [0.26, 0.26, 0.32, null]}, "seebeck_mass_in_electron_masses": {"300 K": [0.2, 0.21, 0.23, null], "600 K": [0.21, 0.21, 0.24, null], "900 K": [0.22, 0.22, 0.24, null]}, "highest_power_factor_over_relaxation_time_1e10_W_per_m_K2_s": {"300 K": 1.8, "600 K": 4.8, "900 K": 8.5}, "doping_at_that_power_factor_per_cm3": {"300 K": 8e+18, "600 K": 2e+19, "900 K": 4e+19}, "seebeck_coefficient_at_that_power_factor_microvolt_per_K": {"300 K": -134, "600 K": -139, "900 K": -139}, "gap_of_these_bands_eV": 1.45}, "structure": {"cell": {"a": 5.657, "c": 10.108}, "sites": [["Ag", "2a", 0, 0, 0], ["Ag", "2c", 0, 0.5, 0.25], ["In", "2b", 0, 0, 0.5], ["B", "2d", 0, 0.5, 0.75], ["S", "8g", 0.1993, 0.2954, 0.6437]], "relaxed_in": "r²SCAN", "starting_structure": "a calculated one, made by putting other elements into a structure from the Materials Project or the Crystallography Open Database and relaxing it with the learned potential PET-OMat"}, "ground_state": {"method": "r²SCAN", "program": "dft", "energy_above_hull_meV_per_atom": 23, "magnetic_order": "none"}, "notes_on_the_results": {"notes": ["The bands have a gap of 1.45 eV, against a gap of 1.46 eV without spin–orbit coupling.", "Within 0.3 eV of their bottom, the conduction bands have minima at Γ (one valley).", "The undoped values hang on the gap, and the coefficient above all on the assumption that electrons and holes have the same relaxation time. At 900 K they hold only for a perfect crystal, since a real one's defects can outnumber so few carriers. At 900 K the coefficient can be tens of μV/K off, since the sums count no state over 18 kT from the Fermi level. At 300 and 600 K the gap is too wide for the sums to give them.", "A null Seebeck coefficient at one doping is where the Fermi level would lie over 0.5 eV beyond the gap, which wasn't calculated."]}, "run_times": {"this_property": ["r²SCAN+SOC single point with band energies, 3 runs (8 atoms, 4×4×4 k-mesh): from 8 s (bands at 39 k-points) to 28 s (bands at 157 k-points) on 16 vCPUs (AMD EPYC), summing to 49 s.", "BoltzTraP2, band interpolation and Boltzmann transport (8 atoms, 10 bands, 199 irreducible k-points): 6 s on 4 vCPUs (Intel Xeon).", "BoltzTraP2, band interpolation and search for valleys (8 atoms, 10 bands, 199 irreducible k-points): 3 s on 4 vCPUs (Intel Xeon).", "Together these used 14 vCPU-minutes."]}}